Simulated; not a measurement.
{"material": "amorphous Ta₇₆Ba₁₅Ge₉ oxide", "family": "optical oxide films and glasses", "design": {"base": "Ta", "second": "Ge", "second_percent": 9, "third": "Ba", "third_percent": 15, "fourth": null, "fourth_percent": 0}, "nominal_atomic_percent": {"Ba": 4.64, "Ge": 2.79, "O": 69.04, "Ta": 23.53}, "method": "One cell of this glass, which learned potentials quenched from the melt and DFT then relaxed. One cell's values scatter about the glass's. Springs kept the hot anions from pairing. So fast a quench leaves more disorder than a real glass has, and the composition may really crystallise or unmix. VASP then calculated the cells in r²SCAN+rVV10 at one k-point, without spin. A cell counts as relaxed if no force is over 0.15 eV/Å. A learned potential proposes how the ions follow a strain or a field, and directions in which it slides are pinned. That can leave one cell's modulus a fifth too high. The moduli are Voigt's averages, an upper bound. Neighbours are counted within 1.32 times the cation's usual distance to its three nearest anions, and their means are over the cations. The mean bond length averages each kind of bond's median. The formation energy is from the elements' crystals and molecules, whose runs had their own cutoff and k-meshes, with no correction. The electrons' responses are plain r²SCAN's. The spectrum is of independent electrons on a finer mesh, with the empty bands raised by HSE06's shift. Tauc's line is fitted where α is 30,000 to 200,000 per cm, and no gap is given where it ends well below the cells' lowest transitions. The index is at 633 nm, from ε∞ in a finite field, with that spectrum's dispersion.", "check_against_measurements": {"summary": "Against measurements on dense films and bulk glasses of oxides and oxynitrides, this method's mean error, and its root-mean-square error in a change, were: density 1% low and 5% (45 cases); Young's modulus 18% low and 21% (29 cases); index 1% high and 3% (34 cases); dielectric constant κ 3% low and 37% (76 cases); Tauc gap 13% low and 23% (31 cases, and 1 with no value). Over amorphous materials of all sorts, they were 1% high and 2% for 50 bond lengths, and 1% high and 13% for 53 coordination numbers. No formation energy or thermal conductivity was compared.", "properties": {"density": {"bar": "met", "least_change_taken_as_resolved": "12%"}, "Young's modulus": {"bar": "missed, with an error in a change of 21% (23% among films), against a bar of 11% and 64% for predicting no change", "least_change_taken_as_resolved": "26%"}, "refractive index": {"bar": "missed, with an error in a change of 4.1% among films, against a bar of 3.5% and 19% for predicting no change", "least_change_taken_as_resolved": "7%"}, "dielectric constant κ": {"bar": "missed, with an error in a change of 37% (45% among films), against a bar of 15% and 90% for predicting no change", "least_change_taken_as_resolved": "57%"}, "Tauc gap": {"bar": "missed, with an error in a change of 23%, against a bar of 9% and 39% for predicting no change", "least_change_taken_as_resolved": "26%"}, "mean bond length": {"bar": "missed, with an error in a change of 2.7% among films, against a bar of 2% and 22% for predicting no change", "least_change_taken_as_resolved": "4%"}, "mean coordination number": {"bar": "missed, with an error in a change of 13% (15% among films), against a bar of 10% and 69% for predicting no change", "least_change_taken_as_resolved": "17%"}}}, "atoms_in_the_cell": {"Ba": 5, "Ge": 3, "O": 71, "Ta": 24}, "density_g_per_cm3": 7.063, "youngs_modulus_gpa": 65.076, "mean_coordination": 5.812, "mean_bond_length_angstrom": 2.154, "formation_energy_ev_per_atom": -2.99, "static_dielectric_constant": 17.729, "refractive_index": 2.011, "tauc_gap_ev": 4.956, "bulk_modulus_gpa": 55.06, "shear_modulus_gpa": 24.971, "electronic_dielectric_constant": 3.898, "hse06_gap_between_levels_at_gamma_ev": 4.922, "failures": [], "structure_from_the_learned_potential": {"cubic_cell_side_angstrom": 11.507, "positions_angstrom": {"Ba": [[2.145, 6.325, 7.051], [7.895, 7.07, 3.847], [7.371, 3.99, 9.876], [2.338, 10.088, 8.669], [3.976, 0.821, 0.553]], "Ge": [[1.302, 3.626, 9.353], [10.622, 1.928, 7.762], [0.938, 3.069, 0.659]], "O": [[6.254, 8.749, 9.676], [11.492, 4.49, 0.635], [10.41, 3.267, 6.684], [11.181, 0.612, 6.792], [2.085, 3.093, 10.826], [4.63, 2.743, 8.856], [8.784, 10.004, 8.02], [11.497, 5.495, 5.478], [9.663, 5.217, 8.397], [5.315, 10.125, 5.791], [0.127, 7.052, 11.266], [0.746, 2.14, 4.513], [6.946, 1.178, 9.887], [2.131, 1.585, 6.978], [2.411, 3.976, 8.083], [5.664, 4.325, 0.549], [10.397, 6.066, 2.778], [5.465, 6.166, 9.993], [3.424, 9.214, 3.67], [2.339, 8.684, 10.782], [4.352, 11.5, 9.383], [3.005, 5.849, 11.227], [0.106, 10.895, 4.422], [11.209, 1.794, 0.382], [8.642, 1.424, 3.306], [6.808, 8.41, 7.067], [9.118, 1.618, 8.59], [5.509, 10.246, 0.548], [9.559, 7.155, 6.488], [10.024, 0.058, 1.424], [10.408, 11.27, 9.754], [9.939, 8.924, 3.16], [6.973, 2.975, 7.299], [4.129, 7.698, 7.905], [1.629, 11.424, 10.952], [0.535, 5.167, 9.382], [8.182, 10.464, 10.906], [3.71, 7.562, 1.39], [0.222, 2.291, 9.064], [5.455, 7.484, 4.283], [7.759, 10.519, 2.287], [7.852, 4.91, 2.245], [11.494, 7.561, 8.543], [2.831, 0.841, 4.227], [10.434, 3.386, 2.653], [6.942, 11.399, 7.789], [4.744, 1.316, 6.732], [6.138, 7.418, 0.636], [7.236, 0.066, 5.026], [2.619, 6.525, 4.44], [6.755, 5.822, 7.634], [1.841, 2.166, 1.83], [9.289, 5.546, 11.242], [3.026, 3.442, 5.285], [0.335, 7.916, 4.664], [9.193, 7.647, 9.477], [8.797, 9.493, 5.414], [11.183, 9.45, 6.826], [4.101, 3.105, 2.771], [6.418, 2.052, 2.227], [2.429, 10.596, 5.967], [1.463, 4.533, 3.21], [11.059, 9.606, 0.481], [8.374, 4.956, 5.564], [6.206, 4.112, 4.388], [5.102, 11.435, 3.314], [8.758, 3.02, 0.671], [8.391, 8.326, 0.895], [4.817, 5.664, 2.434], [4.691, 4.496, 6.709], [1.294, 7.266, 2.204]], "Ta": [[10.551, 6.306, 9.943], [10.745, 9.386, 4.973], [6.738, 9.118, 11.448], [0.665, 6.243, 3.656], [1.206, 0.659, 5.58], [9.953, 5.097, 6.531], [4.847, 6.067, 0.365], [5.811, 7.336, 8.434], [3.896, 10.692, 4.682], [5.49, 1.107, 8.543], [5.823, 3.861, 2.552], [11.377, 11.384, 11.318], [9.646, 1.943, 1.852], [2.332, 2.884, 3.635], [6.954, 0.412, 3.228], [9.596, 4.845, 1.517], [9.913, 8.363, 7.841], [6.542, 4.408, 6.327], [1.952, 7.313, 0.339], [3.623, 2.869, 7.031], [8.404, 11.47, 9.286], [9.455, 9.659, 1.562], [3.933, 7.316, 3.356], [7.216, 10.114, 6.375]]}}, "structure_relaxed_by_dft": {"cubic_cell_side_angstrom": 11.449, "positions_angstrom": {"Ba": [[2.076, 6.55, 7.031], [7.904, 7.023, 3.927], [7.373, 3.916, 9.793], [1.874, 10.381, 8.656], [3.981, 0.774, 0.684]], "Ge": [[1.339, 3.732, 9.265], [10.595, 1.887, 7.771], [0.896, 3.071, 0.6]], "O": [[6.197, 8.701, 9.619], [11.371, 4.491, 0.542], [10.374, 3.129, 6.586], [11.203, 0.52, 6.881], [2.089, 3.142, 10.746], [4.587, 2.778, 8.813], [8.8, 10.12, 7.995], [0.073, 5.379, 5.381], [9.684, 5.084, 8.297], [5.371, 9.963, 5.814], [0.044, 7.027, 11.174], [0.738, 2.157, 4.465], [6.85, 1.182, 9.92], [2.086, 1.663, 6.945], [2.425, 4.085, 7.963], [5.617, 4.249, 0.47], [10.347, 6.063, 2.746], [5.479, 6.06, 9.87], [3.423, 9.208, 3.647], [2.233, 8.618, 10.506], [4.153, 0.049, 9.431], [2.937, 5.825, 11.041], [0.137, 10.842, 4.437], [11.058, 1.836, 0.36], [8.603, 1.606, 3.456], [7.183, 8.295, 7.137], [9.067, 1.634, 8.604], [5.504, 10.122, 0.645], [9.551, 6.989, 6.293], [10.099, 0.08, 1.661], [10.388, 11.277, 9.798], [9.871, 8.849, 3.234], [6.934, 2.814, 7.233], [4.374, 7.521, 7.622], [1.613, 11.377, 11.116], [0.588, 5.286, 9.263], [8.186, 10.403, 10.96], [3.674, 7.541, 1.257], [0.24, 2.384, 9.039], [5.45, 7.467, 4.115], [7.764, 10.596, 2.389], [7.756, 4.909, 2.231], [11.151, 7.607, 8.52], [2.8, 0.789, 4.189], [10.43, 3.449, 2.652], [6.796, 11.256, 7.926], [4.653, 1.244, 6.742], [6.099, 7.293, 0.574], [7.319, 0.124, 5.159], [2.648, 6.49, 4.378], [6.868, 5.674, 7.536], [1.761, 2.124, 1.782], [9.15, 5.57, 11.158], [3.072, 3.394, 5.189], [0.448, 7.851, 4.656], [8.844, 7.462, 9.253], [8.825, 9.401, 5.531], [11.083, 9.311, 6.841], [4.086, 2.999, 2.654], [6.427, 2.016, 2.149], [2.442, 10.562, 6.02], [1.525, 4.528, 3.076], [10.938, 9.531, 0.545], [8.392, 4.772, 5.435], [6.162, 3.967, 4.316], [5.152, 0.014, 3.494], [8.706, 3.026, 0.72], [8.267, 8.286, 1.05], [4.725, 5.588, 2.345], [4.745, 4.459, 6.62], [1.308, 7.248, 2.131]], "Ta": [[10.425, 6.297, 9.797], [10.764, 9.301, 4.992], [6.705, 9.01, 11.398], [0.699, 6.21, 3.586], [1.209, 0.694, 5.541], [9.968, 4.975, 6.412], [4.784, 5.986, 0.267], [5.967, 7.216, 8.354], [3.898, 10.625, 4.735], [5.356, 1.082, 8.577], [5.801, 3.838, 2.464], [11.291, 11.35, 11.412], [9.614, 1.987, 1.941], [2.336, 2.871, 3.547], [6.983, 0.53, 3.329], [9.505, 4.867, 1.467], [9.527, 8.296, 7.653], [6.586, 4.261, 6.24], [1.89, 7.296, 0.211], [3.622, 2.905, 6.972], [8.342, 0.005, 9.339], [9.377, 9.627, 1.651], [3.904, 7.287, 3.232], [7.202, 10.129, 6.416]]}}, "run_times": ["melt and quench on the learned potential PET-MAD-S 1.6 (with VASP's single points, to correct its pressure), 5 runs (100 to 103 atoms): 4,989 to 7,656 s each on 4 vCPUs (Intel Xeon).", "r²SCAN+rVV10 relaxation in VASP, 6 runs (100 to 103 atoms): 1,095 to 6,053 s each on 16 vCPUs (AMD EPYC, Intel Xeon).", "r²SCAN response to a field in VASP, 4 runs (100 to 103 atoms): 1,426 to 3,027 s each on 16 vCPUs (AMD EPYC, Intel Xeon).", "r²SCAN+rVV10 force constants in VASP, 4 runs (100 to 103 atoms): 1,300 to 1,913 s each on 16 vCPUs (AMD EPYC).", "r²SCAN+rVV10 elastic constants in VASP, 6 runs (100 to 103 atoms): 1,489 to 3,212 s each on 16 vCPUs (AMD EPYC).", "HSE06 levels in VASP, 4 runs (100 to 103 atoms): 295 to 582 s each on 16 vCPUs (AMD EPYC, Intel Xeon).", "r²SCAN optical spectrum in VASP, 4 runs (100 to 103 atoms): 852 to 1,301 s each on 16 vCPUs (AMD EPYC, Intel Xeon).", "melt and quench on the learned potential PET-MAD-S 1.6 (101 atoms): 4,493 s on 4 vCPUs (Intel Xeon)."]}